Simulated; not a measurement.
{"formula": "Sc4AlN3", "space_group": "P6_3/mmc", "property": "electric field gradients and quadrupole couplings", "method": {"name": "r²SCAN", "program": "dft", "known_error": "In our tests on 74 crystals, 83 quadrupole couplings of various elements lay typically 10% from the measured ones, and within 25% four times in five, though small ones can be far off."}, "notes": ["The gradients are for atoms at rest. Vzz is the tensor's principal value of largest size. A coupling is the size of eQVzz/h, for the isotope's tabulated quadrupole moment Q (Stone, IAEA, INDC(NDS)-0833, 2021). A site's number counts its element's sites in the structure's order."], "values": {"sites": {"Sc1": {"Vzz_1e21_V_per_m2": 1.07, "asymmetry": 0.0, "isotope": "45Sc", "quadrupole_coupling_size_MHz": 5.69, "highest_NQR_line_MHz": 1.22}, "Sc2": {"Vzz_1e21_V_per_m2": -0.08, "asymmetry": 0.0, "isotope": "45Sc", "quadrupole_coupling_size_MHz": 0.401, "highest_NQR_line_MHz": 0.086}, "Al": {"Vzz_1e21_V_per_m2": -5.51, "asymmetry": 0.0, "Vzz_axis": "along c", "isotope": "27Al", "quadrupole_coupling_size_MHz": 19.5, "highest_NQR_line_MHz": 5.86}, "N1": {"Vzz_1e21_V_per_m2": 0.35, "asymmetry": 0.0, "isotope": "14N", "quadrupole_coupling_size_MHz": 0.172, "highest_NQR_line_MHz": 0.129}, "N2": {"Vzz_1e21_V_per_m2": 0.4, "asymmetry": 0.0, "isotope": "14N", "quadrupole_coupling_size_MHz": 0.199, "highest_NQR_line_MHz": 0.149}}}, "structure": {"cell": {"a": 3.194, "c": 24.895}, "sites": [["Sc", "4e", 0, 0, 0.1524], ["Sc", "4f", "1/3", "2/3", 0.0507], ["Al", "2c", "1/3", "2/3", 0.25], ["N", "2a", 0, 0, 0], ["N", "4f", "1/3", "2/3", 0.6063]], "relaxed_in": "r²SCAN", "starting_structure": "a calculated one, made by putting other elements into a structure from the Materials Project or the Crystallography Open Database and relaxing it with the learned potential PET-OMat"}, "ground_state": {"method": "r²SCAN", "program": "dft", "energy_above_hull_meV_per_atom": 38, "magnetic_order": "none"}, "notes_on_the_results": {"notes": ["By Löwdin's projections, Al's p orbital along the axis of Vzz holds 1.15 electrons, and the two across it 0.66 each on average. These counts move charge from anions to cations, so they compare only between sites with like neighbours, and to about 0.03 electron. In our tests such counts followed large changes of a gradient, but not always those of about 10%.", "At Sc1, Sc2, N1 and N2, a coarser mesh of k-points may change the gradient by up to a quarter, or by 0.04 × 10²¹ V/m² where it is small."]}, "run_times": {"this_property": ["r²SCAN single point with electric field gradients (16 atoms, 1,200 k-points): 7 s on 16 vCPUs (AMD EPYC).", "r²SCAN single point with electric field gradients (16 atoms, 512 k-points): 15 s on 4 vCPUs (AMD EPYC).", "r²SCAN single point (16 atoms, 512 k-points): 18 s on 4 vCPUs (AMD EPYC).", "Together these used 4.1 vCPU-minutes."]}}